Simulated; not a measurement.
{"formula": "Ba2Cu2NiF12", "space_group": "P-1", "property": "orbital make-up of the electronic states", "method": {"name": "r²SCAN+U (U = 3 eV on Cu and 2.4 eV on Ni), with Löwdin's projections of the states", "program": "our DFT code", "known_error": "In our tests on eleven compounds of Cr to Ni, VASP's U, which acts on other orbitals than our DFT code's, gave the d states 1 to 9 points more of the valence edge, in one made the lowest empty state another band's, and moved the d states' centre up by up to 0.4 eV and the anion's p down by up to 0.6 in the five where those were compared, while another choice of orbitals often changes a share by 10 to 60% of itself."}, "notes": ["Our DFT code projects the states on free atoms' orbitals, made orthogonal by Löwdin's method, and our own script averages over energy, so counts and shares are approximate.", "A shell's centre is the mean energy of the middle 80% of its filled states, over all its element's atoms, and its marks are the means around their 10% and 90% points. Its count includes its share of the bonds, so a formally empty shell has one too.", "What a shell has below the lowest energy that is counted, as in the 2s bands of N, O and F, is left out, so its count can be short.", "Energies are from the valence-band top, and states are counted down to −12 eV, or −17 for Ba 5p. A shell may have gaps between its marks, so its centre is a mean and needn't be a level. Weight in a distant band can pull a mark far out, and the centre too.", "The U lowers the filled states of the shell that it acts on and raises the empty ones, so these figures depend on its size.", "The shares of the highest filled and the lowest empty state are means over any states that are degenerate with them. Those within 0.3 eV can differ, since a flatter band nearby can outweigh that state.", "The rest of the states lies in shells that aren't named, such as most elements' outer s, or in no orbital, as between the atoms. Most metals' empty p shells aren't projected on, so their neighbours' counts and shares take in part of that weight.", "The empty d shell of Ba is projected on for the shares, and not for the counts.", "The d shell of Ba is wide enough to take in part of the neighbours' states, so its weight in the filled states can be too high.", "These states are calculated without spin–orbit coupling, which would split Ba 5p.", "The remaining notes are on the crystal's structure and ground state.", "In our tests on five chlorides and bromides, the gap in r²SCAN with a U was up to 1.5 eV too narrow. We have tested no fluoride, whose gap may be several eV too narrow.", "r²SCAN+U can choose the wrong magnetic order, or give one to a crystal that really has none.", "Where Cu is beyond divalent, the gap and the moments can be false: r²SCAN with a U gave both to LaCuO₃, whose films are paramagnetic metals (Wang et al., arXiv:2504.07369, 2025)."], "caution": "The crystal's structure or ground state is in some doubt; see the notes after the results.", "values": {"filled_shells": {"Ba 5p": {"electrons_per_atom": 6.0, "centre_eV": -9.73, "lower_mark_eV": -9.9, "upper_mark_eV": -8.7}, "Cu 3d": {"electrons_per_atom": 8.7, "centre_eV": -5.72, "lower_mark_eV": -7.6, "upper_mark_eV": -2.8}, "Ni 3d": {"electrons_per_atom": 8.1, "centre_eV": -1.96, "lower_mark_eV": -4.8, "upper_mark_eV": -0.3}, "F 2p": {"electrons_per_atom": 5.7, "centre_eV": -3.0, "lower_mark_eV": -5.5, "upper_mark_eV": -1.5}}, "shares_within_0.3_eV_of_the_valence_band_top_percent": {"F 2p": 50, "Ni 3d": 39, "Cu 3d": 8, "Ba 5d": 1, "the rest": 3}, "shares_within_0.3_eV_of_the_conduction_band_bottom_percent": {"Cu 3d": 57, "F 2p": 36, "Ni 3d": 4, "the rest": 3}, "shares_of_the_highest_filled_state_percent": {"F 2p": 57, "Ni 3d": 38, "Cu 3d": 2, "the rest": 3}, "shares_of_the_lowest_empty_state_percent": {"Cu 3d": 65, "F 2p": 31, "Ba 5d": 1, "the rest": 3}, "other_spins_edge_below_the_valence_band_top_eV": 0.28, "other_spins_edge_above_the_conduction_band_bottom_eV": 4.33, "top_and_bottom_have_opposite_spins": false}, "structure": {"cell": {"a": 5.252, "b": 6.838, "c": 7.455, "alpha": 63.49, "beta": 70.82, "gamma": 73.84}, "sites": [["Ba", "2i", 0.206, 0.295, 0.2512], ["Cu", "2i", 0.438, 0.7214, 0.3415], ["Ni", "1a", 0, 0, 0], ["F", "2i", 0.0541, 0.7104, -0.0006], ["F", "2i", 0.1102, 0.8829, 0.2662], ["F", "2i", 0.2537, 0.4664, 0.5416], ["F", "2i", 0.3271, 0.8397, 0.5428], ["F", "2i", 0.38, 0.0358, 0.8365], ["F", "2i", 0.474, 0.4041, 0.851]], "relaxed_in": "r²SCAN+U (U = 3 eV on Cu and 2.4 eV on Ni)", "starting_structure": "a guess, made by putting other elements into another crystal's structure, and relaxing or resizing it with learned potentials"}, "ground_state": {"method": "r²SCAN+U", "program": "our DFT code", "energy_above_hull_meV_per_atom": 0, "magnetic_order": "ferrimagnetic", "kind_of_order_is_decided_in_this_method": false}, "notes_on_the_results": {"notes": ["The highest energy at which Ba 5p holds most of the states is −9.57 eV, and the next band begins 1.55 eV above that.", "The remaining notes are on the crystal's structure and ground state.", "The magnetic order is undecided, since the lowest states are too close to rank with confidence.", "The gap depends on the order: in r²SCAN+U and on the same k-points, another state, with opposed spins and no net moment, has a gap that is 0.09 eV wider.", "The electrons with a U may settle in several states, and this is the lowest that a search found in this cell."]}, "run_times": {"this_property": ["Our DFT code, r²SCAN+U single point with density of states, 2 runs (17 atoms, 150 k-points, 972-point k-mesh for the density of states, spin-polarised): 2.1 to 2.2 min each on 16 vCPUs (AMD EPYC).", "Of these, the runs added for the analysis of the shells (methods run: r²SCAN+U) used 34 vCPU-minutes.", "Of these, the runs added for the analysis of the band edges (methods run: r²SCAN+U) used 36 vCPU-minutes.", "A calculation may also rest on runs that weren't added for it."]}}